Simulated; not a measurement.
{"step": "MoF* → Mo* + F*", "face": "Mo₃Si(110)", "about": "Part of a network of reactions for the thermal atomic layer deposition of Mo3Si on itself. The slab was cut from the crystal at rev-vdW-DF2's lattice (a = 4.891 Å), and is 6.7 Å thick, with its lowest 44% of atoms held and Si outermost. In rev-vdW-DF2 it had the lowest surface energy of 15 endings of 5 low-index faces that aren't polar, each in its smallest cell, at chemical potentials midway between those of the film's equilibria with its two neighbouring solids. In rev-vdW-DF2's tests of this slab with Cl, CO and an adatom, a finer k-mesh than the energies' moved an energy of adsorption by up to 0.008 eV (0.5%), a wider cell (where the site was the same) by 0.005 eV (0.3%), and more held layers by 0.05 eV (3.1%), where the percentages are of those energies' mean size.", "method": "Plane-wave PAW DFT in our DFT code. rev-vdW-DF2 made the structures and vibrations, from starts that learned potentials proposed, and r²SCAN+rVV10, optB88-vdW and RPBE are single points on those structures. optB88-vdW is close kin to rev-vdW-DF2, so their agreement shows little, and RPBE has no dispersion, so it binds large fragments too weakly. A star marks what is adsorbed. Each fragment is alone in its cell on a clean face, where a film that grows is crowded and rough. Energies are electronic, with no zero-point energy unless they say so. The slab is Mo48Si24, with its lowest 32 atoms held, in a cell of 1.35 nm² by 22.5 Å, with a dipole correction. Its k-mesh is 2×2 shifted for structures and 3×3 shifted for energies, which are extrapolated from a Gaussian smearing of 0.2 eV. Each energy had a search for lower electronic states. rev-vdW-DF2's also tested for a magnet, and the other methods have spin only where it found one. Wavenumbers are with the slab held still, so by the reduced mass the stretch of a bond to one of its atoms is too low, by up to about half where that atom is much the lighter. Reactants and products are each at their lowest found, and apart, from runs that aren't among those timed here. Atoms count as bonded within 1.22 times the sum of their covalent radii plus 0.1 Å, and hollows of different stacking aren't told apart.", "search": "The learned potential PET-MAD began 18 scans and 40 guesses with the bonds half made, and refined the lowest, which it also tried at 24 other places. Another learned potential climbed from 32 copies of the lowest tops. DFT tried 3 of the lowest paths, and a lower one may exist. Moves between sites and conformers are taken to be faster than the step. One calculator jumped between all these structures, which is the likely cause of any warning on its trajectory's energy.", "known_errors": ["Against 15 barriers of small molecules on Ru, Rh, Ir and NiAl, derived from measurements (three are those of functionals that match molecular beams, one of them RPBE), the mean absolute error was 0.41 eV (46% of the mean size) in rev-vdW-DF2, 0.50 (55%) in r²SCAN+rVV10, 0.35 (39%) in optB88-vdW and 0.16 (18%) in RPBE. On average rev-vdW-DF2 put the 7 from the gas 0.56 eV (77%) too low, the 5 splittings on the surface 0.29 eV (31%) too low and the 3 recombinations 0.28 eV (22%) too high. In rev-vdW-DF2, 29 differences between them of over 0.2 eV (0.87 on average) were 58% off, and 86% had the right sign. So rev-vdW-DF2 missed our pass mark (0.2 eV and 25%, with differences under 50% off and 85% right in sign). RPBE met it. Trends between faces are barely tested. No measured case had a halogen, a precursor or a large ligand, or was on Mo or a silicide.", "In all 26 whole reactions that were checked against tabulated enthalpies (of metal halides, carbonyls and RuO₄), all four methods put the way from the gaseous precursor to the film too far uphill, by a mean 1.6 to 1.9 eV a molecule (47% to 57% of the mean size). Their spread doesn't show this error, and how it's shared among the steps is unknown.", "A random 162 steps were searched again on PET-MAD alone, about three times as hard and from another seed. In rev-vdW-DF2 its top was over 0.1 eV lower (about 14% of a typical barrier) in 24, and that much higher in 11. Only 10 of the lower ones were converged saddles that lead to the products, and those were at most 0.5 eV lower.", "As a test of the program alone, VASP made r²SCAN+rVV10 single points on the same structures for 1099 steps of smaller fragments without spin. Its barriers differed from our DFT code's by a mean 0.004 eV (0.6% of their mean size), and by at most 0.03."], "outcome": "The top is a saddle that was converged on DFT's forces, with a negative curvature along its mode. DFT relaxations from its two sides gave the structures before and after it. Those could stop at 0.05 eV/Å, so either may be a shelf and no true minimum.", "top_above_the_reactants_eV": {"rev-vdW-DF2": 1.07, "r²SCAN+rVV10": 1.11, "optB88-vdW": 1.01, "RPBE": 1.1, "range": "0.10 eV, 9% of their mean size (0.10 eV without RPBE)"}, "reaction_energy_eV": {"rev-vdW-DF2": 0.46, "r²SCAN+rVV10": 0.5, "optB88-vdW": 0.44, "RPBE": 0.49, "range": "0.06 eV, 13% of their mean size (0.06 eV without RPBE)", "signs": "agree"}, "rates": {"about": "By transition-state theory, at kT/h over the highest in free energy of the top and the two sides, with no tunnelling, diffusion or count of equivalent paths. Where two fragments meet, a constant is per site, and is to be multiplied by both coverages. The adsorbate's atoms vibrate harmonically on a rigid slab, with imaginary modes and those under 50 cm⁻¹ raised to that, which understates the entropy of what is loosely bound.", "°C": [200, 300, 400], "forward": {"rev-vdW-DF2_zero_point_change_to_the_top_eV": 0.0, "rev-vdW-DF2_prefactor_over_the_top_at_300_°C_per_s": "8.2e+11", "log10_rate_constant_per_s": {"rev-vdW-DF2": [0.5, 2.5, 3.9], "r²SCAN+rVV10": [0.0, 2.1, 3.6], "optB88-vdW": [1.1, 3.0, 4.3], "RPBE": [0.2, 2.3, 3.7], "range": [1.1, 0.9, 0.7], "range_without_RPBE": [1.1, 0.9, 0.7]}}, "backward": {"rev-vdW-DF2_zero_point_change_to_the_top_eV": 0.0, "rev-vdW-DF2_prefactor_over_the_top_at_300_°C_per_s": "1.9e+12", "log10_rate_constant_per_s": {"rev-vdW-DF2": [5.8, 6.9, 7.7], "r²SCAN+rVV10": [5.7, 6.9, 7.7], "optB88-vdW": [6.2, 7.3, 8.0], "RPBE": [5.9, 7.0, 7.8], "range": [0.5, 0.4, 0.3], "range_without_RPBE": [0.5, 0.4, 0.3]}}}, "in_rev-vdW-DF2": {"apart": {"MoF*": "Mo to 3 Mo and 3 Si", "Mo*": "Mo to 3 Mo and 3 Si", "F*": "F to 1 Si"}, "along_the_path": {"before": {"eV_against_the_top_on_the_structures_mesh": -0.61, "parting_Mo1–F2_Å": 2.34, "bonded": "Mo to 3 Mo and 3 Si; F to 1 Si"}, "top": {"eV_against_the_top_on_the_structures_mesh": 0.0, "parting_Mo1–F2_Å": 4.24, "bonded": "Mo to 5 Mo and 2 Si; F to 1 Si"}, "after": {"eV_against_the_top_on_the_structures_mesh": -0.59, "parting_Mo1–F2_Å": 5.38, "bonded": "Mo to 3 Mo and 3 Si; F to 1 Si"}}, "at_the_top": {"bonds_to_the_slab_Å": {"Mo1–Mo(s)": [2.35, 2.9, 3.11, 3.23, 3.31], "Mo1–Si(s)": [2.43, 2.45], "F2–Si(s)": [1.64]}, "bader_charge_e": -0.76, "bader_charges_e": {"Mo1": 0.12, "F2": -0.88}, "work_function_eV": {"clean": 4.7, "with_it": 4.8}, "d_band_centre_of_the_bonded_atoms_when_clean_eV": -0.35, "largest_move_of_a_slab_atom_Å": 0.25, "wavenumbers_cm-1": "20 106 125 194 206 583", "structure_Å": "Mo1 0.00 0.00 0.69; F2 -2.29 3.39 1.77; Mo(s) -0.01 0.10 -1.65; Mo(s) -2.00 1.53 -1.46; Mo(s) 1.98 -1.32 -1.48; Mo(s) 0.43 2.81 -0.58; Mo(s) -0.44 -2.59 -0.54; Si(s) 2.19 0.94 0.13; Si(s) -2.25 -0.74 0.15; Si(s) -2.00 3.65 0.18"}}, "doubts": ["Some of these results are doubtful; see the notes after them."], "notes_on_the_results": {"doubts": ["On a rigid slab the saddle has no imaginary mode, so its lowest one is left out of the rates."]}, "run_times": ["a search for a fragment's poses with the learned potential PET-MAD (74 atoms): 195 s on 16 vCPUs (AMD EPYC).", "a search for a step's saddles with the learned potential PET-MAD (74 atoms): 428 s on 16 vCPUs (AMD EPYC).", "rev-vdW-DF2 search for a saddle and its ends in our DFT code, with the learned potential PET-MAD choosing the steps, 2 runs (74 atoms): 648 to 936 s each on 16 vCPUs (AMD EPYC).", "rev-vdW-DF2 relaxation of a slab in our DFT code (72 atoms): 31 s on 16 vCPUs (AMD EPYC).", "rev-vdW-DF2 single point on a slab in our DFT code, with a search for lower electronic states, 3 runs (72 to 74 atoms): 19 to 334 s each on 16 vCPUs (AMD EPYC).", "r²SCAN+rVV10 single point on a slab in our DFT code, with a search for lower electronic states, 2 runs (72 to 74 atoms): 95 to 206 s each on 16 vCPUs (AMD EPYC).", "optB88-vdW single point on a slab in our DFT code, with a search for lower electronic states, 2 runs (72 to 74 atoms): 30 to 69 s each on 16 vCPUs (AMD EPYC).", "RPBE single point on a slab in our DFT code, with a search for lower electronic states, 2 runs (72 to 74 atoms): 39 to 59 s each on 16 vCPUs (AMD EPYC).", "searches for saddles and their ends with a learned potential, and not DFT (74 atoms): 14 s on one shared H100.", "rev-vdW-DF2 force constants of an adsorbate by finite differences in our DFT code (74 atoms): 217 s on 16 vCPUs (AMD EPYC)."]}